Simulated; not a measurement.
{"formula": "Hf4BC2", "space_group": "Cmcm", "property": "Bader charges", "method": {"name": "r²SCAN, with Bader's analysis of the density", "program": "our DFT code", "known_error": "In our tests on over 100 crystals, our DFT code's and VASP's mean charges of an element differed by 0.01 e in the median, and by about 0.3 e at most, in perchlorates, where our DFT code's match a calculation with all the electrons."}, "notes": ["Sites are numbered by element in the order of the structure's list, and are given only where an element's atoms differ by 0.05 e or more.", "A Bader charge is not an oxidation state: in a salt it's usually smaller, and in an alloy it also counts how the atoms share the space.", "Our own script averages the atoms' charges, and gives any maximum of the density on a bond between two like atoms of a non-metal or metalloid to those atoms.", "Electrons between the atoms, as in an electride, count as an atom's unless the density has a maximum there.", "The values leave out spin–orbit coupling."], "structure": {"cell": {"a": 3.304, "b": 10.834, "c": 11.161}, "sites": [["Hf", "4a", 0, 0, 0], ["Hf", "4c", 0, 0.4481, 0.25], ["Hf", "8f", 0, 0.2698, 0.6167], ["B", "4c", 0, 0.1082, 0.25], ["C", "8f", 0, 0.3632, 0.0619]], "relaxed_in": "r²SCAN", "starting_structure": "a calculated one from the Alexandria database"}, "values": {"mean_charges_e": {"Hf": 1.63, "B": -2.1, "C": -2.22}, "charges_of_unlike_sites_e": {"Hf1": 1.82, "Hf2": 1.51, "Hf3": 1.6}, "mean_basin_volumes_Å3": {"Hf": 13.5, "B": 17.8, "C": 14.1}}, "ground_state": {"method": "r²SCAN", "program": "our DFT code", "energy_above_hull_meV_per_atom": 85, "magnetic_order": "none"}, "run_times": {"this_property": ["Our DFT code, r²SCAN single point with Bader charges (14 atoms, 450 k-points): 34 s on 16 vCPUs (Intel Xeon)."]}}